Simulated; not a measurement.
{"what": "Modifying a surface, as before an etch: added HCl, on bare MgO(100)", "coverage": "16 HCl molecules in the cell, which is 11.4 per nm², or 1 for each (1×1) cell of the unreconstructed face", "series": "The coverage changes, through 1, 4, 8, 12 and 16 in the cell.", "method": "Plane-wave PAW DFT in our DFT code, with a smooth cutoff centred on 570 eV, a Γ-centred 2×2 mesh, a dipole correction, and Gaussian smearing of 0.02 eV, extrapolated to zero. Slabs and gases were relaxed in r²SCAN+rVV10. RPBE, rev-vdW-DF2 and HSE06 are single points on the r²SCAN+rVV10 structures and lattice, and of those only rev-vdW-DF2 has dispersion. The cell keeps the untreated lattice, so a modified layer can be strained. Energies have no zero-point, thermal or spin–orbit terms, and none is a barrier. Each slab's energy had a search for lower electronic states, spin-polarised ones included (a lighter one in HSE06). Each gas is the lowest of a few shapes, in each functional's own lowest spin, which needn't be the measured ground state.", "starting_surface": "Mg₄₈O₄₈, over 140.8 Å². The slab was cut from the bulk crystal, with 3 planes, of which the lowest is held. Its back is bare and relaxed.", "search": "Basin hopping with short anneals, on the learned potentials PET-MAD-XS and PET-MAD-S (1.6), which have no spin, tried 33,420 structures, with the added atoms on the surface, in its bonds and beneath it. From the lowest, 200 more were tried on another learned potential. The lowest structures at a lower coverage (repeated at other sites), at a neighbouring coverage (after a further search) and with other added elements were also tried here, first on a learned potential. The surface's own atoms could move, but none was added or lost. A structure didn't count if a molecule had come off (but for a hydride that hydrogen bonds hold), if two like added atoms had bonded, if one lay among the held atoms, or if it stood over 6 Å above the starting top. DFT calculated 20 of them and relaxed 16, with PET-MAD-S choosing the optimiser's steps. The lowest in this cell needn't be the real surface's form, nor one that it can reach.", "known_errors": "This surface's values haven't been checked against measurements. On elemental metals, r²SCAN+rVV10 overbound 14 measured adatoms by a mean 12% of their bonds (0.41 eV), and RPBE erred by 5%. Against nine measured enthalpies of reactions among main-group gases, the bare electronic energies were off by a mean 2% (0.16 eV) in r²SCAN+rVV10, 8% in RPBE, 5% in rev-vdW-DF2 and 2% in HSE06. Against four of tungsten's fluorides, which also lack spin–orbit coupling, r²SCAN+rVV10 overbound by a mean 7% (0.9 eV). Removal energies haven't been checked against measurements, and aren't etch rates. They can jump by several eV between coverages, with how well the hole heals. Of about 1,600 whose remaining atoms another calculation also reached, a fifth were over 10% lower with the rest in its lowest known form. RPBE's removal energies can be far below the others'. In one test each on Si, TiN and HfO₂, relaxing the slabs in RPBE at its own volume raised them by 1, 5 and 19% (up to 0.65 eV), which closed under a fifth of that difference. A second search, twice as hard and from another seed, ended over 0.05 eV a cell above or below the first in 3 of 78 plain overlayers, and in 33 of 76 rebuilt layers. Those 33 differed by a median 3% of the mean reaction energy (0.04 eV), and four by over 10%. On the same structures and one k-point, VASP differed from our DFT code by a mean 0.7% in both 173 reaction energies (0.01 eV) and 100 removal energies (0.03 eV). Lower structures can still have been missed. A rebuilt layer's shift of levels depends on the structure that its search ended in, which all the methods share. In 76 such layers a second search moved it by a mean 22% (0.24 eV) in r²SCAN+rVV10, and by up to 2 eV, with a change of sign. It moved 78 plain overlayers' shifts by a mean 4%, and seven of those by 0.05 to 0.5 eV.", "lowest_structure_in_r²SCAN+rVV10": "Back bonds broken in the cell: 28. Added atoms that lie beneath a neighbour, other than H on N, O or a halogen: 10. Atoms other than H, N, O, S and halogens that lie over 1.2 Å from the starting places that they best match: 6 Mg (up to 6.0 Å; 5 lifted by over 1.5 Å, and at most 4.2). Still whole: 0 of the 16 HCl.", "reaction_energies_eV (negative is downhill)": [{"reaction": "HCl(g) → HCl(surface, split or whole)", "mean_from_the_starting_surface": {"r²SCAN+rVV10": -1.25, "RPBE": -0.71, "rev-vdW-DF2": -1.08, "HSE06": -1.04}, "methods_on_its_sign": "they agree", "mean_from_12_to_16_in_the_cell": {"r²SCAN+rVV10": -0.99, "RPBE": -0.21, "rev-vdW-DF2": -0.81, "HSE06": -0.65}}], "taking_off_an_atom": {"about": "The energy to take one atom of the surface into the gas, alone or with ligands from within 5 Å. PET-MAD-S ranked up to 12 unlike atoms that have enough within that reach, mostly with only their own and the nearest others, and DFT relaxed what the easiest of those left behind. That had no further search, so each value is an upper bound on its reaction's energy in this cell. A lone atom was taken from a modified site. Bonds and moves are net changes, since a like atom can drop into the hole. Only these products were tried.", "from_this_surface": [{"leaves_as": "MgCl₂(g)", "its_unpaired_electrons_in_r²SCAN+rVV10": 0, "energy_eV": {"r²SCAN+rVV10": 2.95, "RPBE": 1.88, "rev-vdW-DF2": 2.6, "HSE06": 2.39}, "methods_on_the_sign": "they agree", "bonds_cut": {"Mg–Cl": 5}, "its_ligands": "It had 2 of its 2 ligands already.", "atoms_tried": 9, "largest_move_of_the_rest_Å": 0.64}, {"leaves_as": "H₂O(g)", "its_unpaired_electrons_in_r²SCAN+rVV10": 0, "energy_eV": {"r²SCAN+rVV10": 1.29, "RPBE": 0.34, "rev-vdW-DF2": 1.08, "HSE06": 0.92}, "methods_on_the_sign": "they agree", "bonds_cut": {"Mg–O": 2, "O–H": 1}, "net_bonds_gained_by_the_rest": {"Mg–Cl": 1}, "its_ligands": "It had 1 of its 2 ligands, and took 1 from other atoms.", "atoms_tried": 12, "largest_move_of_the_rest_Å": 1.54}]}, "the_modified_layer": {"about": "All in r²SCAN+rVV10, as means over each group. For the surface's own atoms, two numbers are the values before and after the modification. Bonds are judged by distance. A back bond joins two of the starting surface's atoms, other than H and terminal groups, and counts as broken once it's 25% longer or another atom has gone into it. ICOHP (more negative for a stronger covalent bond, and not a bond energy) and the bond order ICOBI come from our DFT code's own, still provisional projection, and compare only between bonds of the same elements. Bader's charges are left out where their basins are in doubt. Löwdin's depend on the projection, and show only trends. An H on an anion can lie near enough to Mg to count as bonded to it, here and in the removals, which is only a contact.", "added_atoms": [{"atoms": "6 Cl, bonded to 2 Mg, with at least one of those over 0.6 Å above it", "height_over_those_Å": 0.39, "Bader_charge_e": -0.85, "Löwdin_charge_e": -0.67, "Cl–Mg": {"length_Å": 2.455, "range_Å": [2.34, 2.66], "ICOHP_eV": -1.3, "ICOBI": 0.16}}, {"atoms": "5 Cl, bonded to 2 Mg", "height_over_those_Å": 1.49, "Bader_charge_e": -0.85, "Löwdin_charge_e": -0.69, "Cl–Mg": {"length_Å": 2.359, "range_Å": [2.31, 2.4], "ICOHP_eV": -1.51, "ICOBI": 0.21}}, {"atoms": "4 Cl, bonded to 3 Mg, with at least one of those over 0.6 Å above it", "height_over_those_Å": -0.09, "Bader_charge_e": -0.88, "Löwdin_charge_e": -0.69, "Cl–Mg": {"length_Å": 2.575, "range_Å": [2.43, 2.71], "ICOHP_eV": -1.02, "ICOBI": 0.13}}, {"atoms": "1 Cl, bonded to 1 Mg", "height_over_those_Å": 1.07, "Bader_charge_e": -0.79, "Löwdin_charge_e": -0.6, "Cl–Mg": {"length_Å": 2.312, "ICOHP_eV": -1.76, "ICOBI": 0.23}}, {"atoms": "16 H, bonded to 1 O", "height_over_those_Å": 0.65, "Bader_charge_e": 0.59, "Löwdin_charge_e": 0.36, "H–O": {"length_Å": 0.974, "ICOHP_eV": -9.52, "ICOBI": 0.77}}], "lowest_and_highest_added_atom_over_the_starting_top_Å": [-1.14, 5.55], "mean_distance_to_the_nearest_like_added_atom_Å": {"H": 2.3, "Cl": 3.38}, "the_surface's_atoms": [{"atoms": "9 Mg, bonded to 1 Cl of the added atoms", "rise_Å": 0.11, "Bader_charge_e": [1.74, 1.75], "change_of_Löwdin_charge_e": 0.01, "back_bonds_an_atom": {"before": 5.0, "kept": 5.0}, "kept_back_bonds": {"to": "O", "length_Å": [2.095, 2.084], "ICOHP_eV": [-1.37, -1.3], "ICOBI": [0.161, 0.132]}}, {"atoms": "1 Mg, bonded to 2 Cl of the added atoms", "rise_Å": 1.3, "Bader_charge_e": [1.74, 1.74], "change_of_Löwdin_charge_e": -0.01, "back_bonds_an_atom": {"before": 5.0, "kept": 2.0, "broken": 3.0}, "kept_back_bonds": {"to": "O", "length_Å": [2.098, 1.986], "ICOHP_eV": [-1.41, -1.4], "ICOBI": [0.17, 0.156]}}, {"atoms": "1 lifted Mg, bonded to 4 Cl of the added atoms", "rise_Å": 4.21, "Bader_charge_e": [1.74, 1.72], "change_of_Löwdin_charge_e": -0.04, "back_bonds_an_atom": {"before": 5.0, "kept": 0.0, "broken": 5.0}}, {"atoms": "4 lifted Mg, bonded to 5 Cl of the added atoms", "rise_Å": 4.0, "Bader_charge_e": [1.74, 1.74], "change_of_Löwdin_charge_e": -0.04, "back_bonds_an_atom": {"before": 5.0, "kept": 0.0, "broken": 5.0}}, {"atoms": "16 O, bonded to 1 H of the added atoms", "rise_Å": 0.0, "Bader_charge_e": [-1.74, -1.5], "change_of_Löwdin_charge_e": 0.32, "back_bonds_an_atom": {"before": 5.1, "kept": 3.6, "broken": 1.4}, "kept_back_bonds": {"to": "Mg", "length_Å": [2.104, 2.097], "ICOHP_eV": [-1.45, -1.22], "ICOBI": [0.168, 0.122]}}], "broken_back_bonds_in_the_cell": 28}, "levels_eV": {"about": "The edges are the highest filled and lowest empty levels on the mesh, from the vacuum over the top face. The whole slab's are often states of its untreated back, so the upper half's take only levels with a third or more of their weight above about the starting slab's middle, and can jump by 1 eV or more as a level crosses that share. They are a thin slab's, which may be surface states, and aren't the bulk's ionisation energy or electron affinity.", "edges": {"r²SCAN+rVV10": {"before": {"whole_slab": [-5.46, -1.36], "upper_half": [-5.46, -1.36]}, "after": {"whole_slab": [-8.22, -4.19], "upper_half": [-8.47, -2.98]}}, "HSE06": {"before": {"whole_slab": [-6.11, -1.23], "upper_half": [-6.11, -1.23]}, "after": {"whole_slab": [-9.02, -4.2], "upper_half": [-9.02, -2.81]}}}, "rise_of_the_vacuum_level_over_the_held_atoms'_potential": {"r²SCAN+rVV10": 2.97, "RPBE": 2.97, "rev-vdW-DF2": 2.79, "HSE06": 3.12}}, "other_structures": {"others_that_r²SCAN+rVV10_relaxed_to_within_0.01_to_0.2_eV_a_cell": 4}, "structure": {"about": "Relaxed in r²SCAN+rVV10, in Cartesian Å, and without its 32 deepest atoms.", "cell": [[11.866, 0.0, 0.0], [0.0, 11.866, 0.0], [0.0, 0.0, 24.0]], "added": ["Cl 4.31 8.15 11.79", "Cl 7.74 2.43 11.76", "Cl 9.54 5.48 11.75", "Cl 6.15 11.15 11.71", "Cl 0.70 7.28 11.64", "Cl 2.71 9.22 8.94", "Cl 6.20 3.20 8.90", "Cl 3.50 5.76 8.84", "Cl 10.95 8.79 8.81", "Cl 4.86 0.09 8.79", "Cl 8.38 11.65 8.79", "Cl 8.53 6.11 8.73", "Cl 9.69 2.84 8.72", "Cl 6.20 8.58 8.70", "Cl 0.16 5.45 8.70", "Cl 0.58 0.23 8.58", "H 1.42 7.34 7.45", "H 4.67 7.23 7.23", "H 7.24 4.64 7.20", "H 10.24 7.62 7.19", "H 10.48 4.25 7.17", "H 7.69 1.08 7.09", "H 7.70 10.48 7.07", "H 1.12 10.82 7.06", "H 1.29 1.52 6.96", "H 3.80 1.90 6.70", "H 1.50 3.76 6.66", "H 8.04 8.16 6.44", "H 9.49 9.95 6.34", "H 11.20 2.03 6.32", "H 5.31 5.23 6.20", "H 2.81 2.86 5.10"], "others": ["Mg 2.65 7.29 10.42", "Mg 8.34 4.12 10.22", "Mg 6.68 1.02 10.20", "Mg 4.90 9.83 10.20", "Mg 10.73 6.78 10.18", "Mg 10.40 0.06 7.50", "O 1.45 7.43 6.48", "Mg 2.99 8.97 6.38", "Mg 3.07 5.79 6.37", "O 4.34 7.46 6.35", "Mg 5.89 2.99 6.33", "O 7.31 1.52 6.31", "Mg 5.82 11.79 6.31", "O 7.48 4.36 6.30", "Mg 11.85 5.82 6.29", "Mg 11.76 8.96 6.29", "Mg 5.90 8.87 6.28", "O 10.43 7.31 6.28", "O 1.48 10.32 6.28", "Mg 8.93 2.90 6.27", "O 10.26 4.53 6.26", "O 10.35 10.37 6.25", "Mg 8.78 5.99 6.24", "O 7.22 10.38 6.24", "O 1.87 1.60 6.18", "O 10.39 1.52 6.17", "O 4.51 1.50 6.16", "Mg 2.98 11.81 6.16", "O 4.63 4.55 6.15", "O 4.38 10.38 6.15", "O 1.54 4.56 6.14", "O 7.44 7.48 6.13", "O 0.00 8.86 4.22", "O 2.91 8.86 4.21", "O 11.85 5.95 4.20", "O 8.86 2.97 4.20", "Mg 1.31 1.42 4.19", "O 2.95 5.94 4.19", "O 8.90 5.91 4.17", "Mg 7.49 10.38 4.17", "O 5.91 0.01 4.17", "O 5.94 2.95 4.17", "O 5.89 8.89 4.16", "Mg 10.32 10.44 4.15", "O 2.99 2.99 4.15", "Mg 4.48 7.38 4.13", "Mg 7.45 1.42 4.13", "Mg 10.38 1.41 4.13", "O 2.94 0.01 4.13", "Mg 10.39 4.38 4.13", "Mg 10.31 7.46 4.12", "Mg 1.40 4.44 4.12", "Mg 4.44 10.35 4.12", "Mg 1.40 10.41 4.11", "Mg 4.51 4.51 4.11", "Mg 7.38 4.48 4.11", "Mg 7.40 7.44 4.11", "Mg 1.48 7.41 4.09", "Mg 4.48 1.45 4.08", "O 11.86 2.96 4.05", "O 8.90 8.90 4.05", "O 11.84 11.83 4.04", "O 8.87 0.01 4.04", "O 5.94 5.94 4.04"]}, "run_times": ["r²SCAN+rVV10 relaxation of the starting surface in our DFT code, with other functionals' single points (96 atoms): 592 s on 16 vCPUs (AMD EPYC).", "r²SCAN+rVV10 relaxations of a gas in our DFT code, with other functionals' single points, 3 runs (2 to 3 atoms): 291 to 998 s each on 8 vCPUs (AMD EPYC, Intel Xeon).", "relaxations with the treatment undone, on the learned potential PET-MAD-S (1.6): 15 s on 16 vCPUs (Intel Xeon 6975P-C).", "HSE06 single points in our DFT code, from r²SCAN+rVV10's states, 2 runs (96 to 128 atoms): 1,001 to 3,365 s each on 32 vCPUs (AMD EPYC 9755).", "basin hopping on the learned potentials PET-MAD-XS and PET-MAD-S (1.6), 3 runs (128 atoms): 3,062 to 5,406 s each on 16 vCPUs (AMD EPYC).", "random changes to structures, with no calculation: 7 s on 4 vCPUs (AMD EPYC).", "relaxations with a learned potential, and not DFT, 6 runs (128 atoms): 1 to 30 s each on one shared H100.", "r²SCAN+rVV10 relaxations of a coverage's candidates in our DFT code, with other functionals' single points (128 atoms): 7,830 s on 16 vCPUs (Intel Xeon Platinum 8488C).", "r²SCAN+rVV10 relaxations of the surfaces that products leave behind, in our DFT code, with other functionals' single points (125 atoms): 905 s on 16 vCPUs (AMD EPYC)."]}